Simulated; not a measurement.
{"formula": "SrTeO4", "space_group": "Pbcn", "property": "point defect", "of": {"defect": "Sr vacancy"}, "method": {"name": "r²SCAN supercell at one k-point, searched from several starting structures in PBEsol, corrected for its size, and set against HSE06's band edges", "program": "VASP 6.6.1, with our DFT code for the band edges and the permittivity, and pydefect 0.10.1 for the correction", "known_error": "This sort of defect wasn't checked systematically, but donors' levels deeper than 0.1 eV were 0.4 eV from measured ones on average, and anion vacancies' 0.6 eV; formation energies were 0.5 eV off for Schottky and Frenkel pairs, nearly all in halides, and a like calculation of neutral oxygen vacancies was 0.8 eV off."}, "notes": ["Charges from +4 to −2 were calculated, in a supercell of 96 atoms whose images lie 11.2 Å apart. There, at one mean-value k-point, away from Γ, VASP relaxed 44 defect structures with PBEsol, and then, with r²SCAN, the best at each charge that the defect held. A relaxation stops, often at its first step in the second functional, once it is predicted to gain under 4 meV more in the first or 8 meV in the second, and that gain is counted. One that runs out of steps may have up to 50 meV left. The size correction (after Kumagai and Oba) uses a static permittivity of 7.2 to 12.7 by axis.", "Each charge's spin was chosen at a k-point that splits degenerate levels, and in PBEsol unless another came close there, so a higher one may be the true one. Only the nearest neighbours are listed, so longer bonds may be left out.", "The remaining notes are on the crystal's structure and ground state.", "The gap in r²SCAN is typically 20 to 30% too narrow, by our tests."], "caution": "Some of these results are doubtful; see the notes after them.", "values": {"stable_charges": null, "transition_levels": null, "formation_energy_with_fermi_level_at_valence_band_top_eV": null, "formation_energy_with_fermi_level_in_mid_gap_eV": null}, "structure": {"cell": {"a": 5.6, "b": 13.15, "c": 5.03}, "sites": [["Sr", "4c", 0, 0.1664, 0.25], ["Te", "4c", 0, 0.4302, 0.25], ["O", "8d", 0.1874, 0.4577, 0.5724], ["O", "8d", 0.2143, 0.3333, 0.1314]], "relaxed_in": "r²SCAN", "starting_structure": "a measured one from the Crystallography Open Database"}, "ground_state": {"method": "r²SCAN", "program": "our DFT code", "energy_above_hull_meV_per_atom": 0, "magnetic_order": "none"}, "notes_on_the_results": {"notes": ["The band edges are HSE06's, by our DFT code, 4.3 eV apart. Aligned by the mean electrostatic potential, HSE06's valence-band top lies 0.85 eV below r²SCAN's, and its conduction-band bottom 0.35 eV above r²SCAN's, whose gap is 3.12 eV with the supercell's settings. These values leave out spin–orbit coupling, which hardly changes the ground state's gap. Unless it is said below, a deep level stays put while those edges move, so its depth changes by that edge's shift.", "The defect's levels aren't settled, since at a charge of +1 and 0 a run didn't finish or didn't settle.", "The study goes on without counting those runs of the defect, so none of the numbers below is settled. As the Fermi level rises through the gap, the defect's charge goes from +3 to +2, then +1, then −1, then −2. (+3/+2) lies 0.30 eV above the valence-band top and 4.02 eV below the conduction-band bottom. (+2/+1) lies 1.04 eV above the valence-band top and 3.29 eV below the conduction-band bottom. (+1/−1) isn't settled: at a charge of 0, a state that holds its hole may be missing. The charge of +1 may not be stable at all, since the state at a charge of 0 may lie lower. (−1/−2) lies 2.30 eV above the valence-band top and 2.02 eV below the conduction-band bottom: its hole traps itself on a pair of O that were 2.68 Å apart. That comes from the closed shell's own orbital, counted from the band edge, which avoids the self-interaction that spreads such a carrier. This level moves with that edge, so HSE06's shift is no part of its depth.", "At a charge of −2, its 6 nearest O (at first 2.50 to 2.57 Å away) move by up to 0.2 Å outwards. At a charge of +1, with one unpaired electron and 95% of the atoms' spin on two O, one O atom nearby moves 2.3 Å, and then has 1 O at 1.32 Å. At a charge of +2, with two unpaired electrons and 97% of the atoms' spin on two O, one O atom nearby moves 1.5 Å towards the site, and then has 1 O at 1.23 Å, while one other O atom moves 0.8 Å towards the site. At a charge of +3, with one unpaired electron and 73% of the atoms' spin on two O, one O atom nearby moves 3.5 Å, into the empty site, and then has 2 O at 1.37 Å. At a charge of −1 the defect has the trapped hole. It is shared by two O, which close from 2.68 to 2.37 Å and hold 65% and 30% of its orbital.", "Formation energy, not settled: 3.99 eV with the Fermi level in mid-gap (2.52 eV at the valence-band top and −0.19 eV at the conduction-band bottom), under the conditions of growth that favour the defect most, with a chemical potential, counted from the element at 0 K, of −6.25 eV for Sr, in equilibrium with O₂ gas at 1000 K and 1 bar and solid SrTe₃O₈ from the Materials Project. Under the conditions that favour it least, it costs 0.56 eV more. Where the energy is below zero, the defect would form until it had moved the Fermi level.", "At a charge of −1 the defect can capture an electron from the conduction-band bottom, which frees 2.02 eV. Its luminescence isn't settled, since its levels aren't, so these numbers are only for information. The atoms then move, by 3.3 amu^½ Å in mass-weighted distance, and give 1.47 eV to phonons, so the emission peaks at 0.55 eV. Of that relaxation, 0.34 eV is the correction for the cell's size, mostly for the ions' polarisation beyond it. The motion and its forces are only those within the cell. By the forces that set off that motion, the phonons' mean energy is 55 meV, and so the Huang–Rhys factor is 27. That makes the band 0.67 eV wide at half its height in the cold, and 0.75 eV at 300 K. The two states' parabolas cross 0.05 eV up, which is the classical barrier to capture without light. Any error in HSE06's gap passes into these energies.", "At a charge of +4, +2, +1 and 0 at least one starting structure didn't settle, or rearranged the whole cell, and is left out. At a charge of 0 or above, the vacancy's holes can bond the anions around it in many ways. So further starting structures brought those anions together, or moved one towards the empty site. The most promising new structures, if any, were also relaxed in r²SCAN, and count where it finds them clearly lower. A still lower one isn't ruled out.", "These further numbers aren't settled. By r²SCAN's own states, at +4, +3, +2, +1, 0, −1 and −2, without the trapped one, the metastable (0/−1) lies 0.55 eV above the valence-band top, and (+1/−1) lies 1.50 eV above the valence-band top."]}, "run_times": {"this_property": ["Our DFT code, r²SCAN single point (24 atoms, 24 k-points): 13 s on 4 vCPUs (Intel Xeon 6975P-C).", "Our DFT code, HSE06 single point with band energies (24 atoms, 18 k-points, bands at 1 k-point): 83 s on 16 vCPUs (AMD EPYC).", "Our DFT code, r²SCAN single point with band energies (24 atoms, 64 k-points, bands at 4 k-points): 21 s on 4 vCPUs (AMD EPYC).", "Our DFT code, r²SCAN DFPT Γ-point phonons, permittivity and Born charges with their ground state (24 atoms, 24 k-points, further k-points of its own for the field's response): 5.6 min on 4 vCPUs (Intel Xeon Platinum 8259CL).", "pydefect, finite-size charge corrections, 45 runs: 2 to 5 s each on 4 vCPUs (AMD EPYC), summing to 1.9 min.", "Its runs, timed or not, include those on the perfect crystal, and any on an element, but not those behind its hull of competing phases."]}}